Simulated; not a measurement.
{"formula": "ZrTiPd2Sn2", "space_group": "Pm", "property": "orbital make-up of the electronic states", "method": {"name": "r²SCAN, with Löwdin's projections of the states", "program": "our DFT code", "known_error": "In our tests on 61 crystals, our DFT code and VASP agreed within 0.05 eV on a centre and 1 point on a share nine times in ten, but another choice of orbitals often changes a share by 10 to 60% of itself, and typically moves a centre by 0.1 eV, or by 0.3 for an early metal's d and 0.7 for a metal's p."}, "notes": ["Our DFT code projects the states on free atoms' orbitals, made orthogonal by Löwdin's method, and our own script averages over energy, so counts and shares are approximate.", "A shell's centre is the mean energy of the middle 80% of its filled states, over all its element's atoms, and its marks are the means around their 10% and 90% points. Its count includes its share of the bonds, so a formally empty shell has one too.", "Energies are from the valence-band top, and states are counted down to −12 eV, or −17 for Zr 4d, Ti 3d, Sn 5s and Sn 5p. A shell may have gaps between its marks, so its centre is a mean and needn't be a level. Weight in a distant band can pull a mark far out, and the centre too.", "The shares of the highest filled and the lowest empty state are means over any states that are degenerate with them. Those within 0.3 eV can differ, since a flatter band nearby can outweigh that state.", "The rest of the states lies in shells that aren't named, such as most elements' outer s, or in no orbital, as between the atoms. Most metals' empty p shells aren't projected on, so their neighbours' counts and shares take in part of that weight.", "These states are calculated without spin–orbit coupling, which would split Sn 5p.", "The remaining notes are on the crystal's structure and ground state.", "In an intermetallic compound, boride, carbide or silicide of a transition metal, the gap in r²SCAN can be too wide as well as too narrow."], "structure": {"cell": {"a": 8.863, "b": 4.433, "c": 13.293, "beta": 109.46}, "sites": [["Zr", "1a", 0, 0, 0], ["Zr", "1a", 0.2501, 0, 0.4984], ["Zr", "1a", 0.5012, 0, 0.0002], ["Zr", "1b", 0.1243, 0.5, 0.748], ["Ti", "1a", 0.7481, 0, 0.4969], ["Ti", "1b", 0.3759, 0.5, 0.25], ["Ti", "1b", 0.6244, 0.5, 0.7469], ["Ti", "1b", 0.875, 0.5, 0.2502], ["Pd", "1a", 0.1863, 0, 0.8739], ["Pd", "1a", 0.4399, 0, 0.3716], ["Pd", "1a", 0.6871, 0, 0.8702], ["Pd", "1a", 0.9329, 0, 0.3725], ["Pd", "1b", 0.0638, 0.5, 0.1298], ["Pd", "1b", 0.3177, 0.5, 0.6242], ["Pd", "1b", 0.5669, 0.5, 0.1295], ["Pd", "1b", 0.8066, 0.5, 0.6201], ["Sn", "1a", 0.1257, 0, 0.2511], ["Sn", "1a", 0.379, 0, 0.7489], ["Sn", "1a", 0.6263, 0, 0.2511], ["Sn", "1a", 0.8682, 0, 0.7438], ["Sn", "1b", 0.2523, 0.5, 0.0038], ["Sn", "1b", 0.5023, 0.5, 0.4955], ["Sn", "1b", 0.7501, 0.5, 0.9989], ["Sn", "1b", 0.9943, 0.5, 0.4963]], "relaxed_in": "r²SCAN", "starting_structure": "a calculated one from the Open Quantum Materials Database"}, "values": {"filled_shells": {"Zr 4d": {"electrons_per_atom": 2.9, "centre_eV": -2.11, "lower_mark_eV": -5.5, "upper_mark_eV": -0.5}, "Ti 3d": {"electrons_per_atom": 2.7, "centre_eV": -1.51, "lower_mark_eV": -4.5, "upper_mark_eV": -0.3}, "Pd 4d": {"electrons_per_atom": 9.2, "centre_eV": -3.94, "lower_mark_eV": -4.8, "upper_mark_eV": -2.8}, "Sn 5s": {"electrons_per_atom": 1.4, "centre_eV": -7.56, "lower_mark_eV": -8.7, "upper_mark_eV": -2.9}, "Sn 5p": {"electrons_per_atom": 3.1, "centre_eV": -2.47, "lower_mark_eV": -4.8, "upper_mark_eV": -0.7}}, "shares_within_0.3_eV_of_the_valence_band_top_percent": {"Ti 3d": 49, "Zr 4d": 31, "Sn 5p": 12, "Pd 4d": 2, "the rest": 5}, "shares_within_0.3_eV_of_the_conduction_band_bottom_percent": {"Ti 3d": 42, "Zr 4d": 23, "Pd 4d": 17, "Sn 5p": 16, "the rest": 3}, "shares_of_the_highest_filled_state_percent": {"Ti 3d": 55, "Zr 4d": 35, "Sn 5p": 3, "Pd 4d": 1, "the rest": 6}, "shares_of_the_lowest_empty_state_percent": {"Ti 3d": 37, "Zr 4d": 24, "Pd 4d": 19, "Sn 5p": 18, "the rest": 2}}, "ground_state": {"method": "r²SCAN", "program": "our DFT code", "energy_above_hull_meV_per_atom": 11, "magnetic_order": "none"}, "run_times": {"this_property": ["Our DFT code, r²SCAN single point with density of states (24 atoms, 84 k-points, 455-point k-mesh for the density of states): 3.9 min on 16 vCPUs (AMD EPYC)."]}}